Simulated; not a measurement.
{"formula": "PdGe", "space_group": "Pnma", "property": "relaxed structure and ground state", "method": {"name": "optB86b-vdW", "program": "VASP 6.6.1", "in_general": "The crystal is relaxed with density functional theory in VASP, a plane-wave PAW code, using optB86b-vdW, a nonlocal van der Waals functional, with spin. DFT starts from a learned potential's guess (PET-MAD or PET-OMat) where that lies near the starting structure, and from the starting structure too where the guess goes far. A few collinear magnetic orders are tried wherever a moment survives, and the relaxation keeps the starting symmetry unless such an order lowers it. All this is at 0 K, for perfectly ordered crystals, without zero-point energy, spin–orbit coupling or a Hubbard U. VASP gives the energies, forces and stresses, and our own optimiser moves the atoms and the cell, with the stress corrected for the finite cutoff."}, "structure": {"cell": {"a": 5.812, "b": 3.561, "c": 6.263}, "sites": [["Pd", "4c", 0.0049, 0.25, 0.1897], ["Ge", "4c", 0.1859, 0.25, 0.5792]], "relaxed_in": "optB86b-vdW", "starting_structure": "a measured one from the Crystallography Open Database", "before_relaxation": {"space_group": "Pnma", "cell": {"a": 5.782, "b": 3.481, "c": 6.259}, "sites": [["Pd", "4c", 0.005, 0.25, 0.188], ["Ge", "4c", 0.19, 0.25, 0.575]]}}, "values": {"volume_Å3_per_atom": 16.2, "density_g_per_cm3": 9.17, "formation_energy_eV_per_atom": -0.46, "band_gap_eV": 0.0, "magnetic_order": "none"}, "measured": ["Measured at an unlisted temperature: a = 5.782 Å, b = 3.481 Å and c = 6.259 Å (Zeitschrift für Metallkunde 41, 358, 1950; COD 1541126). The relaxed volume is 2.9% larger. In the measured cell, the relaxed fractional coordinates put every atom within 0.04 Å of its measured place."], "notes_on_the_results": {"notes": ["Relaxed PdGe: space group Pnma, 8 atoms in the primitive cell, 16.20 Å³ per atom, 9.17 g/cm³", "Neighbours: Pd has 6 Ge at 2.50 to 2.66 Å and 4 Pd (2 at 2.97 and 2 at 3.00 Å). Ge has 6 Pd at 2.50 to 2.66 Å and 2 Ge at 2.97 Å.", "Formation energy: −0.460 eV per atom, from fcc Pd (space group Fm-3m, ferromagnetic in optB86b-vdW, unlike the real metal) and Ge (space group Fd-3m).", "Magnetism: no moments. No lower state came from starting with parallel spins.", "Band gap (optB86b-vdW): none, so it is a metal. Its electrons could fill whole bands, but these overlap the next by at least 1.90 eV. The density of states at the Fermi level, averaged over about 0.1 eV, is 0.27 per eV per atom."]}, "run_times": {"this_calculation": ["VASP, optB86b-vdW single point, 4 runs (8 atoms): from 45 s (54 k-points, spin-polarised, light settings) to 87 s (360 k-points) on 16 vCPUs, summing to 4.5 min.", "The learned potential PET-OMat, finite-difference Hessian to precondition DFT's relaxation, 2 runs (8 atoms): 9 to 10 s each on 4 vCPUs (Intel Xeon).", "VASP, optB86b-vdW relaxation, 2 runs (8 atoms): 4.1 min (160 k-points, 5 steps) and 4.9 min (360 k-points, 4 steps) on 16 vCPUs.", "VASP, optB86b-vdW single point with band energies (8 atoms, 350 k-points, bands at 170 k-points): 3.4 min on 16 vCPUs (AMD EPYC).", "Together these used 4.5 vCPU-hours."]}}